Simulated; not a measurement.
{"formula": "GdRh3B2", "space_group": "P6/mmm", "property": "surface energy and work function", "of": {"face": "(1 0 -1 0)", "terminations": ["GdRh, with B at 1.58 Å beneath it as cut", "B, with 2 Rh at 0.79 Å beneath it as cut"]}, "method": {"name": "r²SCAN on a slab", "program": "dft", "known_error": "In our r²SCAN tests on four faces of Fe and Ni, work functions were 0.25 to 1.0 eV too low, and Fe's mean surface energy matched measurement; other magnets' are untested."}, "notes": ["The slab was started in the crystal's magnetic order, and no other was tried at the face.", "The surface stress is rough: in our test on one face of a metal, it went from 0.8 to 1.9 N/m with the mesh and the thickness.", "The moments are sizes, for each element's outermost atoms, however deep those lie. Each is within a sphere whose radius is about 0.4 of its atom's shortest bond, so a change in that bond at the face changes the value by that alone.", "The cut breaks 24.0 Gd–Rh (3.13 Å), 18.0 Gd–B (3.15 Å), 12.0 Rh–B (2.19 Å) and 12.0 Rh–Rh (2.73 Å) bonds per nm², for the two new faces together.", "The slab's two sides differ, so its energy and stress are their means, and any pair of numbers is in the order of the terminations.", "The slab is bare and stoichiometric. A learned potential (PET-OMat, with Tb for Gd) chose its cut and starting positions, from which r²SCAN relaxed it, with its middle held. A reconstruction may have been missed, and no other thickness was tried.", "The remaining notes are on the crystal's structure and ground state.", "r²SCAN can choose the wrong magnetic order in a metal."], "values": {"mean_surface_energy_J_per_m2": 2.09, "work_function_eV": [4.11, 5.21], "mean_tensile_surface_stress_averaged_over_directions_N_per_m": 1.1, "outer_atoms_move_out_from_slab_middle_A": [{"Rh": 0.03, "Gd": -0.19}, {"B": -0.46}], "moment_within_spheres_of_topmost_atoms_μB": [{"Gd": 7.27}, {"Gd": 7.09}], "their_moment_within_spheres_in_the_crystal_μB": [{"Gd": 7.18}, {"Gd": 7.18}]}, "structure": {"cell": {"a": 5.461, "c": 3.055}, "sites": [["Gd", "1a", 0, 0, 0], ["Rh", "3g", 0.5, 0, 0.5], ["B", "2c", "1/3", "2/3", 0]], "relaxed_in": "r²SCAN", "starting_structure": "a measured one from the Crystallography Open Database", "slab": {"atoms": 18, "thickness_A": 14.2, "surface_cell": {"a": 3.05, "b": 5.46, "gamma": 90.0}}}, "ground_state": {"method": "r²SCAN", "program": "dft", "energy_above_hull_meV_per_atom": 2, "magnetic_order": "ferromagnetic"}, "run_times": {"this_property": ["The learned potential PET-OMat, first guess at the structure, which DFT may not use (6 atoms): 11 s on 4 vCPUs (AMD EPYC).", "The learned potential PET-OMat, screening and relaxations of candidate slabs, 3 runs (at most 96 atoms): from 28 s (1 face) to 2.9 min (11 faces) on 16 vCPUs, summing to 3.9 min.", "r²SCAN relaxation in a fixed cell, 6 runs (spin-polarised, cell with vacuum): from 25 s (24 atoms, 49 k-points, 6 steps) to 8.9 min (72 atoms, 20 k-points, 8 steps) on 16 vCPUs, summing to 24 min.", "r²SCAN single point, 8 runs (spin-polarised): from 50 s (24 atoms, 100 k-points, cell with vacuum) to 6.7 min (48 atoms, 60 k-points, cell with vacuum) on 16 vCPUs, summing to 24 min.", "r²SCAN single point, 3 runs (6 atoms, spin-polarised): from 37 s (2,200 k-points) to 2.1 min (2,592 k-points) on 4 vCPUs (Intel Xeon), summing to 4.5 min.", "Together these used 14 vCPU-hours.", "These runs were for 6 cuts of its faces together."]}}